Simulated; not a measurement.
{"formula": "C2H10N2O6P2Zn2", "space_group": "P2_1/c", "property": "point defect", "of": {"defect": "H vacancy", "site": ["H", "4e", 0.141, 0.5818, 0.9278]}, "method": {"name": "DD-RSH-CAM supercell at one k-point, with the atoms held where r²SCAN+rVV10 left them after a search in PBEsol, and corrected for its size", "program": "VASP 6.6.1, with our DFT code for the band gap and the permittivities, and pydefect 0.10.1 for the correction"}, "notes": ["Charges from +3 to −1 were calculated, in a supercell of 96 atoms whose images lie 8.5 Å apart. There, at one mean-value k-point, away from Γ, VASP relaxed ten defect structures with PBEsol, and then, with r²SCAN+rVV10, the best at each charge that the defect held. A relaxation stops, often at its first step in the second functional, once it is predicted to gain under 4 meV more in the first or 8 meV in the second, and that gain is counted. One that runs out of steps may have up to 50 meV left. The size correction (after Kumagai and Oba) uses a static permittivity of 4.1 to 5.3 by axis. Of three sites it is on the one that is lowest at a charge of +1, by 0.01 and 0.11 eV in PBEsol. Its other charges were started only there, and on another site its levels may differ. Of the five sites that H has, only three were calculated.", "In our tests on nine oxides of Zn, Cd or main-group metals, DD-RSH-CAM's gap was always wider than the measured one, by 0.7 eV on average. So this gap may be too wide, and levels may lie nearer one edge or both than is given.", "The remaining notes are on the crystal's structure and ground state.", "The gap in r²SCAN+rVV10 is typically 20 to 30% too narrow, by our tests."], "caution": "Some of these results are doubtful; see the notes after them.", "structure": {"cell": {"a": 5.862, "b": 10.889, "c": 8.49, "beta": 118.88}, "sites": [["N", "4e", 0.1849, 0.1095, 0.4292], ["H", "4e", 0.0888, 0.1873, 0.4328], ["H", "4e", 0.1505, -0.0002, 0.7054], ["H", "4e", 0.141, 0.5818, 0.9278], ["H", "4e", 0.3524, 0.1076, 0.5506], ["H", "4e", 0.3836, 0.6423, 0.463], ["Zn", "4e", 0.276, 0.1203, 0.2317], ["C", "4e", 0.0305, 0.0005, 0.4224], ["P", "4e", 0.3071, 0.6541, 0.5958], ["O", "4e", 0.0101, 0.6658, 0.4998], ["O", "4e", 0.4042, 0.5404, 0.7151], ["O", "4e", 0.433, 0.7304, 0.2047]], "relaxed_in": "r²SCAN+rVV10", "starting_structure": "a measured one from the Crystallography Open Database"}, "values": {"host_band_gap_eV": 9.84, "stable_charges": [1, 0, -1], "further_charges_may_be_stable": true, "transition_levels": [{"charges": "+1/0", "above_valence_band_eV": 4.64, "below_conduction_band_eV": 5.2}, {"charges": "0/-1", "above_valence_band_eV": 7.18, "below_conduction_band_eV": 2.66}]}, "ground_state": {"method": "r²SCAN+rVV10", "program": "our DFT code", "energy_above_hull_meV_per_atom": 76, "magnetic_order": "none"}, "notes_on_the_results": {"notes": ["VASP then ran DD-RSH-CAM on three of the defect's structures and on the perfect cell, with the atoms held. Those are the states that were stable in r²SCAN or might become so, and the hybrid hasn't tested any other charge. The valence-band top is the perfect cell's highest level, moved by r²SCAN's step from its k-point to the true top, and the gap of 9.8 eV is DD-RSH-CAM's by our DFT code. DD-RSH-CAM's share of exact exchange falls from 100% at short range to 39% at long range, which is the inverse of the crystal's electronic permittivity, and is half way between at 0.4 Å.", "As the Fermi level rises through the gap, the defect's charge seems to go from +1 to 0, then −1. (+1/0) lies 4.64 eV above the valence-band top and 5.20 eV below the conduction-band bottom. (0/−1) lies 7.18 eV above the valence-band top and 2.66 eV below the conduction-band bottom.", "Counting from the valence-band top, the study from r²SCAN+rVV10's energies, in HSE06's gap of 7.1 eV, has (+1/0) at 2.79 eV; (0/−1) at 5.12 eV. That puts (+1/0) 4.30 eV and (0/−1) 1.98 eV below HSE06's conduction-band bottom.", "At a charge of +1, its nearest C (at first 1.09 Å away) moves about 0.35 Å outwards, and one H and one O have formed a bond of 0.99 Å. At a charge of 0, with one unpaired electron and 77% of the atoms' spin on one C, its nearest C (at first 1.09 Å away) moves about 0.2 Å outwards. At a charge of −1, its nearest C (at first 1.09 Å away) moves about 0.2 Å inwards.", "At a charge of +1, DD-RSH-CAM leaves a force of 1.7 eV/Å, net of any in the perfect cell, on an atom, so that state might gain up to some tenths of an eV by relaxing.", "The study in r²SCAN has these doubts, which the hybrid hasn't tested. A separate search, for the crystal's doping limits, found this defect lower, with a formation energy at the valence-band top of 5.26 eV at a charge of −1, though perhaps on another site. So a stable charge or a level may be missing or wrong here."], "on_the_method": {"known_error": "This sort of defect wasn't checked systematically, but donors' levels deeper than 0.1 eV were 0.4 eV from measured ones on average, and anion vacancies' 0.2 eV."}}, "run_times": {"this_property": ["Our DFT code, r²SCAN DFPT permittivity and Born charges with their ground state (48 atoms, 24 k-points, further k-points of its own for the field's response): 44 s on 16 vCPUs (Intel Xeon).", "Our DFT code, RPA@r²SCAN dielectric matrix at one q-point with its ground state (48 atoms, 2 k-points, 1,980 empty bands, 150 eV screening cutoff): 1.8 min on 16 vCPUs (Intel Xeon).", "Our DFT code, DD-RSH-CAM single point (48 atoms, 12 k-points): 3.4 min on 16 vCPUs (Intel Xeon).", "Our DFT code, DD-RSH-CAM's screened stand-in single point with band energies (48 atoms, 12 k-points, bands at 2 k-points): 3.0 min on 16 vCPUs (Intel Xeon).", "Our DFT code, r²SCAN single point, 2 runs (48 atoms): 8 s (24 k-points) and 17 s (80 k-points) on 16 vCPUs (AMD EPYC).", "Our DFT code, r²SCAN single point with band energies, 2 runs (48 atoms, 24 k-points): 10 s (bands at 17 k-points) and 23 s (bands at 79 k-points) on 16 vCPUs (AMD EPYC).", "Our DFT code, HSE06 single point with band energies (48 atoms, 12 k-points, bands at 2 k-points): 3.9 min on 16 vCPUs (Intel Xeon).", "Our DFT code, r²SCAN single point with band energies (48 atoms, 40 k-points, bands at 4 k-points): 18 s on 16 vCPUs (Intel Xeon).", "Our DFT code, r²SCAN DFPT Γ-point phonons, permittivity and Born charges with their ground state (48 atoms, 24 k-points, further k-points of its own for the field's response): 2.9 min on 16 vCPUs (Intel Xeon).", "pydefect, finite-size charge corrections, 11 runs: 2 to 4 s each on 4 vCPUs, summing to 29 s.", "Its runs, timed or not, include those on the perfect crystal, and the semilocal search for the defect's structures."]}}